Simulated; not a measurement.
{"formula": "Ca2Y3Sn4", "space_group": "P2_1/c", "property": "relaxed structure and formation energy", "method": {"name": "r²SCAN", "program": "dft", "known_error": "On alloys and other crystals with few anions or none in our tests, it missed measured formation enthalpies by 0.05 eV per atom and volumes by 1.5% on average. Its competing phases and elements may have used any of our builds. Put on one zero, their energies agreed within 0.13 meV per atom in nine of ten, but about one magnetic run in fifty ended in another state."}, "notes": ["A learned potential took the relaxation's first steps, and DFT finished it. No distortion of lower symmetry was looked for, except any that an order of spins or orbitals brings, so the crystal may be unstable against one.", "The values with spin–orbit coupling rest on a further run, with no atom moved and the spins started along c. All the others leave it out.", "The hull is built from a list of measured and predicted phases of these elements, in the same method. Most of those were relaxed by a learned potential and then loosely by DFT, which in a few left the potential's cell as it was.", "In our tests the cohesive energies of 22 transition metals missed by 0.4 eV per atom on average, and a compound carries its elements' errors in proportion.", "The states at the Fermi level are averaged over about 0.1 eV.", "A label such as Y1 counts that element's sites, in the structure's order.", "Our list of phases has no other structure of this formula, so none was compared.", "r²SCAN puts grey tin, the reference for Sn, about 0.1 eV per atom too far below white tin, the metal (against the real difference in Mehl et al., arXiv:2010.07168). So a metal's formation energy can be about 0.1 eV too high for each Sn atom, as our fit to measured intermetallics also finds, with a wide scatter. That changes its energy above the hull only where elemental Sn is a competing phase."], "caution": "Some of these results are doubtful; see the notes after them.", "structure": {"cell": {"a": 8.292, "b": 8.428, "c": 7.941, "beta": 107.17}, "sites": [["Ca", "4e", 0.3082, 0.1834, 0.4324], ["Y", "2a", 0, 0, 0], ["Y", "4e", 0.2547, 0.6692, 0.2473], ["Sn", "4e", 0.0061, 0.1292, 0.633], ["Sn", "4e", 0.4145, 0.534, 0.6392]], "relaxed_in": "r²SCAN", "before_relaxation": {"source": "a guess, made by putting other elements into another crystal's structure, and relaxing or resizing it with learned potentials", "space_group": "P2_1/c", "cell": {"a": 8.343, "b": 8.401, "c": 7.963, "beta": 107.29}, "sites": [["Ca", "4e", 0.3098, 0.1826, 0.4329], ["Y", "2a", 0, 0, 0], ["Y", "4e", 0.2573, 0.6682, 0.2489], ["Sn", "4e", 0.0057, 0.1281, 0.6335], ["Sn", "4e", 0.4138, 0.5324, 0.639]]}}, "values": {"formation_energy_eV_per_atom": -0.845, "energy_above_hull_meV_per_atom": 0, "cohesive_energy_eV_per_atom": 4.13, "band_gap_eV": 0.0, "states_at_fermi_level_per_eV_per_atom": 0.29, "unenhanced_sommerfeld_coefficient_mJ_per_K2_per_mol_of_atoms": 0.69, "density_g_per_cm3": 5.15, "volume_Å3_per_atom": 29.46, "magnetic_order": "ferromagnetic", "kind_of_order_is_decided_in_this_method": false, "net_moment_μB_per_formula_unit": 0.94, "formation_energy_with_spin_orbit_eV_per_atom": -0.847, "band_gap_with_spin_orbit_eV": 0.0, "states_at_fermi_level_with_spin_orbit_per_eV_per_atom": 0.3, "dimensions_of_bonding": 3, "is_polar": false, "nearest_neighbours_Å": {"Sn–Sn": 3.01, "Y–Sn": 3.07, "Ca–Sn": 3.28}, "neighbours": {"Ca": "7 Sn at 3.28 to 3.72 Å and 4 Y at 3.84 to 3.99 Å", "Y1": "6 Sn (2 at 3.13, 2 at 3.29 and 2 at 3.30 Å), 4 Y (2 at 3.61 and 2 at 3.69 Å) and 4 Ca (2 at 3.84 and 2 at 3.94 Å)", "Y2": "6 Sn at 3.07 to 3.21 Å, 2 Y at 3.61 and 3.69 Å and 2 Ca at 3.96 and 3.99 Å", "Sn1": "1 Sn at 3.02 Å, 5 Y at 3.11 to 3.29 Å and 3 Ca (1 at 3.30, 1 at 3.37 and 1 at 3.63 Å)", "Sn2": "1 Sn at 3.01 Å, 4 Y at 3.07 to 3.30 Å and 4 Ca at 3.28 to 3.72 Å"}, "lowest_mixture_of_other_formulas": [{"formula": "Y5Sn4", "space_group": "Pnma", "share_of_atoms": 0.6, "formation_energy_eV_per_atom": -0.891, "structure_is_from": "the Materials Project"}, {"formula": "CaSn", "space_group": "Cmcm", "share_of_atoms": 0.267, "formation_energy_eV_per_atom": -0.75, "structure_is_from": "the Materials Project"}, {"formula": "Ca2Sn", "space_group": "Pnma", "share_of_atoms": 0.133, "formation_energy_eV_per_atom": -0.766, "structure_is_from": "the Materials Project"}], "energy_above_that_mixture_meV_per_atom": -9}, "notes_on_the_results": {"notes": ["The formation energy is relative to fcc Ca, hcp Y (ferromagnetic in r²SCAN, unlike the real metal; the moments lower that metal by about 40 meV per Y atom) and grey Sn.", "The relaxed crystal is itself among the listed phases, one built by analogy with a form of Nd₂Y₃Sn₄.", "The magnetic order is undecided, since the lowest states are too close to rank with confidence. DFT often gives a metal weak moments that the real one lacks, so this one's may not be real.", "It has no gap, as the valence and conduction bands overlap, by at least 0.38 eV.", "With spin–orbit coupling it has no gap, as the valence and conduction bands, of both spins together, overlap by at least 0.18 eV. Without it there is none, as they overlap by at least 0.23 eV. The two overlaps come from different k-points, so a change in them needn't all be the coupling's."]}, "run_times": {"relaxation_and_ground_state": ["The learned potential PET-MAD, first guess at the structure, which DFT may not use (18 atoms): 13 s on 4 vCPUs (AMD EPYC).", "r²SCAN single point, 13 runs: from 7 s (18 atoms, 72 k-points, light settings) to 75 s (36 atoms, 36 k-points, spin-polarised, light settings) on 16 vCPUs, summing to 7.1 min.", "r²SCAN relaxation (18 atoms, 72 k-points, spin-polarised, 5 steps): 52 s on 16 vCPUs (AMD EPYC).", "r²SCAN single point with band energies, 4 runs (18 atoms, 180 k-points, spin-polarised): from 51 s (bands at 15 k-points) to 99 s (bands at 161 k-points) on 16 vCPUs, summing to 5.0 min.", "r²SCAN single point with density of states (18 atoms, 36 k-points, 288-point k-mesh for the density of states, spin-polarised): 42 s on 16 vCPUs (AMD EPYC).", "r²SCAN+SOC single point with density of states (18 atoms, 36 k-points, 288-point k-mesh for the density of states): 2.1 min on 16 vCPUs (AMD EPYC).", "r²SCAN+SOC single point with band energies (18 atoms, 36 k-points, bands at 20 k-points): 63 s on 16 vCPUs (AMD EPYC).", "Together these used 4.5 vCPU-hours."]}}